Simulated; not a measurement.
{"material": "amorphous SiO₂/largely crystalline HfO₂ with an oxide layer of 75% Ce and 25% Ta", "family": "dipole layers between amorphous silica and largely crystalline hafnia", "design": {"dopant": "Ce", "codopant": "Ta", "share": 25}, "added_cations_1e14_per_cm2": {"Ce": 5.44, "Ta": 1.81}, "method": "Learned potentials made this structure. NEP89 quenched the two films, and PET-MAD relaxed them, and then, with every mass set to 25 u, melted the middle of the stack at 5000 K, held it at 3200 K for 4.5 ps, cooled it to 1400 K in 9 ps and then to 100 K, and relaxed it. r²SCAN at 500 eV (PAW, Γ point, dipole correction) then relaxed it for up to 12 steps, towards 0.12 eV/Å. Atoms tagged 0 stayed where the potentials put them, and those tagged 2 moved as one body. The undoped stacks' and crystalline oxides' values were calculated beforehand in the DFT code, with the same PAW files. A threshold shift is the vacuum step of a blank, which is the same stack with a layer of HfO₂, less this stack's.", "check_against_measurements": "This method missed its check: for six elements, differences between mean shifts were 0.32 V off, where 0.25 was allowed and predicting no change gives 0.44. That supports a large change's direction, and not its size. The other quantities are unchecked. No measured shift was compared for Ce.", "limits": "There is no silicon channel, gate metal or fixed charge, and the layer was put at the interface by hand. The potentials have no explicit long-range electrostatics. PET-MAD's energies favour large dipoles more than r²SCAN's do, so it probably exaggerates differences between layers. The slab's free faces can set its gap. The melt's height is fixed by an assumed volume for each oxide, which the added thickness mostly repeats.", "note": "This is one small glass. Its step scatters from glass to glass by 0.6 to 1.2 V, depending on the layer, so only the mean of many is a prediction. A state's shares are as the DFT code divides it among the atoms, and another division would give other shares.", "zero_of_the_shifts": "The blank only adds HfO₂ to HfO₂, which should shift nothing, yet its vacuum step lies 0.26 ± 0.05 V from that of the stack with no layer, for an unknown cause. So the zero of these shifts is unsure by about that much, and those from the blank were mostly more negative than the measured ones.", "threshold_shift_of_all_cells_V": {"mean": -0.373, "standard_error": 0.055, "cells": 120, "mean_from_the_stack_with_no_layer": -0.098}, "r2SCAN": {"vacuum_step_hafnia_less_silica_eV": -0.962, "slab_gap_eV": 1.458, "highest_filled_state_shares": {"O": 0.95, "Si": 0.0, "Hf": 0.04, "Ta": 0.0, "Ce": 0.0}, "lowest_empty_state_shares": {"O": 0.04, "Si": 0.0, "Hf": 0.0, "Ta": 0.0, "Ce": 0.96}, "threshold_shift_V": -0.538, "largest_force_left_eV_per_angstrom": 0.115, "dopants": {"Ce": {"effective_coordination_number": 4.84, "oxygen_bond_angstrom": 2.21, "share_of_its_oxygens_on_Si": 0.3, "share_of_its_oxygens_on_Hf": 0.7}, "Ta": {"effective_coordination_number": 4.9, "oxygen_bond_angstrom": 1.933, "share_of_its_oxygens_on_Si": 0.22, "share_of_its_oxygens_on_Hf": 0.56}}, "Si_O_Si_bridges": 41, "oxygens_on_one_Si": 14, "O_O_bonds": 0}, "structure_from_the_learned_potentials": {"cell_angstrom": [10.5, 10.5, 30.0], "elements": "O Si O O O O Si O O O Si O O O Si O O Si O Si O Si O O O Si O Si Si O Si Si O O O O Si O O O O O Si O O O O O Si Si Si Si O O O O O O O O Si O O Si Si Si O O Si O Si O O Hf O Hf Hf Hf Hf O Hf O Hf Hf O O Hf O Hf O Hf O Hf O O Hf O O O Hf O Hf O O O O O O O O O O Hf O O O O O O O O O O O Hf Hf Hf O Hf O O Hf O O O O Hf O Hf O Hf O O O O O Ta O O Ce O Ce Ce O Ce O O O O O O Ce O O O O Ta Ce O", "tags": "0101000010011010010001010111010000100011110111101101010110111110100100111122112212211212121122221111122122211221212221111222122111121211122221211111111111111111111111111", "positions_angstrom": [[2.121, 7.28, 5.462], [6.453, 8.584, 10.183], [10.264, 1.556, 8.197], [5.534, 2.934, 16.085], [2.691, 8.242, 7.951], [8.355, 8.876, 7.016], [4.831, 10.38, 6.346], [0.05, 10.174, 6.236], [7.365, 9.217, 13.24], [6.27, 8.581, 8.584], [0.687, 0.964, 6.973], [2.337, 9.03, 11.915], [1.4, 2.448, 10.17], [10.127, 7.461, 5.833], [2.212, 7.449, 11.601], [0.096, 8.623, 8.249], [5.405, 4.219, 6.612], [6.175, 5.607, 10.172], [1.073, 3.748, 7.802], [0.381, 2.865, 8.956], [3.674, 9.359, 5.767], [6.586, 2.66, 14.928], [3.021, 3.514, 5.939], [7.943, 8.995, 10.629], [0.8, 4.905, 5.478], [6.385, 3.126, 11.894], [0.39, 1.978, 20.397], [1.129, 2.108, 16.666], [0.868, 6.426, 6.046], [5.652, 4.475, 11.266], [1.425, 3.586, 6.226], [3.498, 0.993, 8.568], [4.831, 1.484, 5.872], [4.603, 10.494, 7.938], [5.995, 3.284, 13.475], [6.742, 6.724, 6.855], [9.913, 8.779, 6.787], [4.023, 2.496, 8.17], [3.569, 0.84, 10.166], [9.41, 10.427, 14.914], [9.52, 8.037, 12.464], [7.69, 5.165, 9.875], [6.857, 8.356, 7.098], [3.565, 6.613, 11.856], [3.492, 4.062, 18.155], [9.72, 3.706, 9.671], [6.134, 7.097, 10.769], [1.055, 6.288, 7.664], [2.616, 10.247, 12.97], [8.814, 4.409, 10.768], [1.317, 7.613, 8.554], [10.062, 6.557, 12.786], [0.813, 2.128, 5.824], [1.195, 6.741, 12.688], [2.126, 0.716, 7.716], [5.842, 1.758, 11.263], [0.22, 3.057, 12.452], [6.137, 9.443, 6.102], [9.211, 0.236, 12.149], [1.536, 7.298, 10.119], [4.766, 0.532, 11.23], [7.994, 3.295, 11.702], [6.744, 1.08, 14.526], [5.452, 5.758, 7.225], [8.545, 9.271, 12.116], [3.242, 7.932, 6.434], [4.287, 6.706, 6.618], [5.436, 9.65, 10.8], [4.372, 2.923, 6.627], [5.309, 5.519, 8.832], [1.622, 2.512, 11.812], [9.514, 5.515, 11.683], [0.805, 0.505, 17.062], [7.568, 5.974, 18.976], [2.38, 3.374, 22.517], [4.13, 4.788, 23.003], [9.757, 9.511, 16.699], [9.283, 3.191, 20.326], [4.13, 10.036, 23.016], [5.884, 5.9, 22.722], [5.806, 8.656, 20.441], [9.379, 3.371, 22.521], [0.63, 4.786, 23.003], [4.153, 5.973, 18.341], [4.156, 4.291, 20.9], [2.38, 0.648, 22.72], [0.321, 6.02, 19.084], [4.129, 8.662, 24.488], [9.335, 8.599, 20.35], [7.626, 3.413, 24.476], [1.051, 0.427, 19.25], [7.933, 5.474, 16.801], [9.381, 2.12, 24.105], [2.379, 8.622, 22.533], [4.126, 3.416, 24.474], [0.631, 10.034, 23.016], [0.803, 8.31, 16.344], [2.519, 9.703, 14.468], [0.672, 9.818, 20.896], [9.302, 3.823, 16.893], [5.997, 9.671, 18.812], [7.632, 4.786, 23.006], [0.63, 6.22, 24.534], [7.472, 7.383, 20.375], [4.13, 0.977, 24.533], [5.877, 3.376, 22.519], [5.878, 8.624, 22.533], [0.464, 4.629, 20.716], [2.318, 6.183, 19.277], [0.631, 0.976, 24.535], [0.633, 3.415, 24.474], [8.608, 2.463, 18.224], [2.38, 7.367, 24.112], [2.745, 1.579, 19.061], [7.636, 6.22, 24.536], [9.38, 0.643, 22.725], [5.882, 0.649, 22.722], [2.226, 9.243, 18.798], [7.614, 2.115, 20.643], [7.799, 10.392, 16.828], [9.634, 9.993, 18.784], [9.381, 5.898, 22.718], [9.378, 8.62, 22.531], [4.13, 6.221, 24.532], [5.984, 3.458, 20.41], [7.629, 10.034, 23.018], [5.88, 2.124, 24.103], [5.901, 4.86, 18.946], [2.516, 8.166, 20.428], [7.684, 9.85, 20.873], [6.045, 6.968, 17.691], [2.381, 2.125, 24.102], [4.043, 9.593, 20.968], [2.379, 5.9, 22.718], [9.211, 4.721, 18.895], [5.876, 5.969, 14.683], [4.192, 2.247, 17.408], [7.63, 0.975, 24.538], [9.382, 7.366, 24.112], [0.63, 8.662, 24.488], [5.882, 7.369, 24.114], [0.312, 5.407, 17.04], [7.625, 8.66, 24.49], [4.4, 7.26, 19.954], [9.898, 6.046, 14.296], [3.351, 7.029, 16.794], [6.823, 6.841, 15.967], [5.777, 8.662, 15.533], [4.113, 0.342, 12.683], [9.612, 1.699, 13.649], [4.367, 0.276, 16.946], [4.051, 5.002, 13.221], [1.261, 6.401, 15.453], [2.916, 3.387, 12.209], [7.35, 0.709, 18.868], [9.305, 7.348, 18.645], [0.042, 2.655, 15.578], [0.68, 3.003, 17.947], [1.615, 1.008, 12.581], [8.095, 3.165, 15.216], [2.616, 2.217, 16.156], [2.303, 3.433, 20.044], [7.652, 4.67, 20.83], [5.52, 2.092, 19.02], [8.296, 8.131, 15.711], [2.763, 5.068, 14.727], [7.184, 9.78, 15.064], [3.18, 9.251, 16.527], [0.517, 7.388, 20.569]]}, "structure_after_r2SCAN": {"cell_angstrom": [10.5, 10.5, 30.0], "elements": "O Si O O O O Si O O O Si O O O Si O O Si O Si O Si O O O Si O Si Si O Si Si O O O O Si O O O O O Si O O O O O Si Si Si Si O O O O O O O O Si O O Si Si Si O O Si O Si O O Hf O Hf Hf Hf Hf O Hf O Hf Hf O O Hf O Hf O Hf O Hf O O Hf O O O Hf O Hf O O O O O O O O O O Hf O O O O O O O O O O O Hf Hf Hf O Hf O O Hf O O O O Hf O Hf O Hf O O O O O Ta O O Ce O Ce Ce O Ce O O O O O O Ce O O O O Ta Ce O", "tags": "0101000010011010010001010111010000100011110111101101010110111110100100111122112212211212121122221111122122211221212221111222122111121211122221211111111111111111111111111", "positions_angstrom": [[2.121, 7.28, 5.462], [6.431, 8.622, 10.172], [10.264, 1.556, 8.197], [5.17, 3.086, 15.909], [2.691, 8.242, 7.951], [8.355, 8.876, 7.016], [4.831, 10.38, 6.346], [0.05, 10.174, 6.236], [7.255, 9.33, 13.075], [6.27, 8.581, 8.584], [0.687, 0.964, 6.973], [2.248, 9.081, 11.859], [1.38, 2.457, 10.169], [10.127, 7.461, 5.833], [2.146, 7.495, 11.584], [0.096, 8.623, 8.249], [5.405, 4.219, 6.612], [6.155, 5.658, 10.164], [1.073, 3.748, 7.802], [0.381, 2.865, 8.956], [3.674, 9.359, 5.767], [6.273, 2.733, 14.821], [3.021, 3.514, 5.939], [7.929, 9.073, 10.529], [0.8, 4.905, 5.478], [6.265, 3.194, 11.822], [-0.062, 2.077, 20.207], [0.733, 2.222, 16.543], [0.868, 6.426, 6.046], [5.557, 4.538, 11.212], [1.425, 3.586, 6.226], [3.498, 0.993, 8.568], [4.831, 1.484, 5.872], [4.603, 10.494, 7.938], [5.786, 3.37, 13.365], [6.742, 6.724, 6.855], [9.913, 8.779, 6.787], [4.023, 2.496, 8.17], [3.522, 0.836, 10.16], [9.057, 10.528, 14.801], [9.475, 8.133, 12.368], [7.647, 5.167, 9.834], [6.857, 8.356, 7.098], [3.5, 6.678, 11.833], [3.046, 4.189, 17.954], [9.677, 3.678, 9.655], [6.144, 7.136, 10.781], [1.055, 6.288, 7.664], [2.518, 10.279, 12.932], [8.772, 4.421, 10.725], [1.317, 7.613, 8.554], [9.964, 6.634, 12.683], [0.813, 2.128, 5.824], [1.105, 6.8, 12.663], [2.126, 0.716, 7.716], [5.778, 1.789, 11.228], [0.112, 3.096, 12.402], [6.137, 9.443, 6.102], [9.168, 0.33, 12.044], [1.485, 7.293, 10.114], [4.712, 0.542, 11.228], [7.893, 3.356, 11.693], [6.404, 1.162, 14.404], [5.452, 5.758, 7.225], [8.499, 9.365, 12.018], [3.242, 7.932, 6.434], [4.287, 6.706, 6.618], [5.406, 9.676, 10.793], [4.372, 2.923, 6.627], [5.309, 5.519, 8.832], [1.524, 2.524, 11.811], [9.486, 5.575, 11.567], [0.336, 0.653, 16.948], [7.134, 6.074, 18.818], [1.891, 3.468, 22.331], [3.641, 4.882, 22.817], [9.386, 9.565, 16.575], [8.822, 3.284, 20.15], [3.641, 10.13, 22.83], [5.395, 5.994, 22.537], [5.344, 8.777, 20.26], [8.89, 3.465, 22.335], [0.141, 4.88, 22.817], [3.743, 6.069, 18.21], [3.685, 4.411, 20.69], [1.891, 0.742, 22.534], [-0.117, 6.131, 18.924], [3.64, 8.756, 24.302], [8.861, 8.698, 20.179], [7.137, 3.507, 24.29], [0.592, 0.513, 19.095], [7.545, 5.57, 16.65], [8.892, 2.214, 23.919], [1.89, 8.716, 22.347], [3.637, 3.51, 24.288], [0.142, 10.128, 22.83], [0.488, 8.441, 16.238], [2.364, 9.708, 14.418], [0.196, 9.916, 20.726], [8.93, 3.952, 16.758], [5.484, 9.766, 18.605], [7.143, 4.88, 22.82], [0.14, 6.314, 24.348], [7.008, 7.492, 20.193], [3.642, 1.071, 24.347], [5.388, 3.47, 22.333], [5.388, 8.718, 22.347], [0.026, 4.72, 20.538], [1.874, 6.32, 19.079], [0.142, 1.07, 24.349], [0.144, 3.509, 24.288], [8.218, 2.562, 18.065], [1.891, 7.461, 23.926], [2.29, 1.679, 18.836], [7.146, 6.314, 24.351], [8.891, 0.737, 22.539], [5.393, 0.743, 22.537], [1.809, 9.356, 18.638], [7.146, 2.22, 20.449], [7.417, 10.44, 16.668], [9.198, 10.08, 18.626], [8.892, 5.992, 22.533], [8.889, 8.714, 22.346], [3.641, 6.316, 24.346], [5.526, 3.561, 20.234], [7.14, 10.128, 22.832], [5.391, 2.218, 23.918], [5.465, 4.952, 18.756], [2.063, 8.254, 20.267], [7.197, 9.963, 20.664], [5.642, 7.077, 17.518], [1.892, 2.219, 23.916], [3.566, 9.697, 20.779], [1.89, 5.995, 22.532], [8.781, 4.83, 18.744], [5.587, 6.024, 14.518], [3.794, 2.411, 17.214], [7.141, 1.069, 24.352], [8.893, 7.461, 23.926], [0.141, 8.756, 24.302], [5.393, 7.463, 23.928], [-0.1, 5.551, 16.888], [7.136, 8.754, 24.304], [3.96, 7.357, 19.8], [9.688, 6.125, 14.169], [3.013, 7.175, 16.661], [6.47, 6.952, 15.818], [5.469, 8.738, 15.3], [4.034, 0.352, 12.672], [9.357, 1.814, 13.548], [4.144, 0.484, 16.682], [3.877, 5.038, 13.206], [1.012, 6.527, 15.377], [2.816, 3.393, 12.212], [6.881, 0.809, 18.667], [8.856, 7.459, 18.469], [-0.306, 2.8, 15.429], [0.298, 3.17, 17.789], [1.528, 1.036, 12.559], [7.771, 3.234, 15.113], [2.212, 2.251, 15.99], [1.844, 3.511, 19.873], [7.186, 4.776, 20.641], [5.053, 2.201, 18.849], [7.975, 8.193, 15.566], [2.538, 5.193, 14.677], [6.892, 9.872, 14.879], [2.961, 9.397, 16.514], [0.052, 7.496, 20.4]]}, "run_times": ["melt and quench of 2 cells with the learned potential PET-MAD, 64 runs (169 atoms): 2,068 to 5,326 s each on 4 vCPUs (AMD EPYC, Intel Xeon).", "r²SCAN relaxation, 127 runs (169 atoms): 461 to 5,617 s each on 16 vCPUs (AMD EPYC, Intel Xeon).", "HSE06 single point, 4 runs (169 atoms): 771 to 1,297 s each on 16 vCPUs (AMD EPYC, Intel Xeon)."]}